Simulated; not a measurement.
{"formula": "CaNbO3", "space_group": "R3c", "property": "orbital make-up of the electronic states", "method": {"name": "r²SCAN, with Löwdin's projections of the states", "program": "our DFT code", "known_error": "In our tests on 61 crystals, our DFT code and VASP agreed within 0.05 eV on a centre and 1 point on a share nine times in ten, but another choice of orbitals often changes a share by 10 to 60% of itself, and typically moves a centre by 0.1 eV, or by 0.3 for an early metal's d and 0.7 for a metal's p."}, "notes": ["Our DFT code projects the states on free atoms' orbitals, made orthogonal by Löwdin's method, and our own script averages over energy, so counts and shares are approximate.", "The remaining notes are on the crystal's structure and ground state.", "Without a U, r²SCAN can turn an insulating oxide or halide with moments into a metal.", "r²SCAN can give a metal moments that are too large, or that the real one lacks, and can choose the wrong order."], "caution": "The crystal's structure or ground state is in some doubt; see the notes after the results.", "structure": {"cell": {"a": 5.6, "c": 13.708}, "sites": [["Ca", "6a", 0, 0, 0], ["Nb", "6a", 0, 0, 0.2358], ["O", "18b", 0.0898, 0.3376, 0.3162]], "relaxed_in": "r²SCAN", "starting_structure": "a calculated one from the Open Quantum Materials Database"}, "values": {"filled_shells": null, "shares_at_the_fermi_level_percent": null}, "ground_state": {"method": "r²SCAN", "program": "our DFT code", "energy_above_hull_meV_per_atom": 84, "magnetic_order": "ferromagnetic", "kind_of_order_is_decided_in_this_method": false}, "notes_on_the_results": {"notes": ["A run for this analysis departs from the ground state's: a moment differs by 0.18 μB. So one of the two isn't converged, or they are in different states. For that reason its figures, which follow, don't count as the crystal's values. Filled states per atom, of the shells that this analysis covers, with their centre, and in brackets their mean energies around the 10% and the 90% mark: Nb 4d, 3.0 electrons at −5.61 eV (−8.44 to −0.25); O 2p, 5.0 electrons at −6.26 eV (−8.15 to −4.82). Energies are from the Fermi level, and states are counted down to −12 eV. A shell may have gaps between its marks, and a little weight in a distant band can pull either one far out.", "A run for this analysis departs from the ground state's: a moment differs by 0.18 μB. So one of the two isn't converged, or they are in different states. For that reason its figures, which follow, don't count as the crystal's values. States at the Fermi level, per eV and per atom of each element: Ca 3d 0.062, Nb 4d 1.287 and O 2p 0.071. So the states there are 4% Ca 3d, 80% Nb 4d, 13% O 2p and 2% in other orbitals. The d shell of Ca is wide enough to take in part of its neighbours' states, so its share can be too high. All the states, of both spins, per eV and atom: 0.320 at the Fermi level. Below it they average 0.283 over 0.3 eV and 0.133 over 1.5 eV, and above it 0.371 and 0.544. Within 1.5 eV of the Fermi level, and averaged over about 0.1 eV, that density is highest (0.98) at +0.90 eV, and stays above half of that from +0.78 to +1.03 eV. Unaveraged, it is under 0.002, as in a gap or a very light band, from about −4.48 to −0.93 eV.", "The remaining notes are on the crystal's structure and ground state.", "Another structure of this formula, one from the Materials Project in space group Pnma, lies 23 meV per atom below the crystal.", "The magnetic order is undecided, since a rougher run with opposed spins, which are slight within the atomic spheres, ended near or below parallel spins and wasn't followed up."]}, "run_times": {"this_property": ["Our DFT code, r²SCAN single point with density of states, 8 runs (10 atoms, 14×14×14 k-mesh for the density of states, spin-polarised): from 55 s (8×8×8 k-mesh) to 2.1 min (12×12×12 k-mesh) on 16 vCPUs (AMD EPYC), summing to 13 min.", "Of these, the runs added for the analysis of the shells (methods run: r²SCAN) used 1.7 vCPU-hours.", "Of these, the runs added for the analysis of the Fermi level (methods run: r²SCAN) used 1.8 vCPU-hours.", "A calculation may also rest on runs that weren't added for it."]}}